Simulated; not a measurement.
{"formula": "(NH4)2PO3F", "space_group": "Pna2_1", "property": "effective masses", "method": {"name": "r²SCAN+rVV10 without spin–orbit coupling or phonons, as the bare bands' conductivity masses, averaged over each edge's carriers at 300 K", "program": "The DFT code and BoltzTraP2 26.3.1"}, "notes": ["A carrier's mass is the harmonic mean over directions.", "The distance to the next band is the least at one k-point, among the states within 0.1 eV of the edge.", "Values are capped at 50 mₑ. A heavier mass is only rough, and the interpolation's noise can make it far too light.", "The remaining notes are on the crystal's structure and ground state.", "In a crystal of molecules, the gap in r²SCAN+rVV10 was typically 35 to 45% narrower than by G₀W₀ in our tests."], "caution": "Some of these results are doubtful; see the notes after them.", "structure": {"cell": {"a": 7.865, "b": 11.289, "c": 5.943}, "sites": [["N", "4a", 0.0908, 0.1884, 0], ["N", "4a", 0.1403, 0.5395, 0.0041], ["H", "4a", 0.0303, 0.8245, 0.563], ["H", "4a", 0.0098, 0.5291, 0.0189], ["H", "4a", 0.1558, 0.2498, 0.0981], ["H", "4a", 0.0906, 0.2175, 0.8373], ["H", "4a", 0.1589, 0.1098, 0.0086], ["H", "4a", 0.201, 0.4773, 0.1043], ["H", "4a", 0.1766, 0.5231, 0.8391], ["H", "4a", 0.1726, 0.6255, 0.0519], ["P", "4a", 0.1883, 0.8736, 0.9859], ["O", "4a", 0.2012, 0.7703, 0.1436], ["O", "4a", 0.2144, 0.4842, 0.5569], ["O", "4a", 0.2142, 0.8464, 0.7378], ["F", "4a", 0.0065, 0.0845, 0.498]], "relaxed_in": "r²SCAN+rVV10", "starting_structure": "a measured one from the Crystallography Open Database"}, "values": {"electron_mass_mₑ": 0.54, "electron_masses_by_direction_mₑ": {"along b": 0.53, "along a": 0.54, "along c": 0.56}, "electron_density_of_states_mass_mₑ": 0.54, "effective_density_of_conduction_states_at_300_K_per_cm3": 9.9e+18, "conduction_bottom_at": "Γ", "distance_to_the_next_conduction_band_eV": 1.08, "hole_mass_mₑ": 8.8, "hole_masses_by_direction_mₑ": {"along b": 4.3, "along c": 11, "along a": "over 50"}, "hole_density_of_states_mass_mₑ": 9.8, "effective_density_of_valence_states_at_300_K_per_cm3": 7.7e+20, "valence_top_at": "Γ", "distance_to_the_next_valence_band_eV": 0.0}, "ground_state": {"method": "r²SCAN+rVV10", "program": "dft", "energy_above_hull_meV_per_atom": 0, "magnetic_order": "none"}, "notes_on_the_results": {"notes": ["Holes, whose edge lies at Γ: 4.29 mₑ along b, 11.1 along c and 58 along a, with a harmonic mean of 8.80. Their density-of-states mass, with all bands and valleys, is 9.84 mₑ. At the edge's own wavevector, the next band lies 0.04 eV lower. Among the states within 0.1 eV of the edge, that vertical distance falls to zero."], "on_the_method": {"known_error": "We have no test on crystals of molecules or on bands as narrow as its holes', whose masses depend strongly on the functional, and whose real carriers often hop as small polarons."}}, "run_times": {"this_property": ["r²SCAN+rVV10 single point with band energies, 5 runs (60 atoms, 16 k-points): from 18 s (bands at 28 k-points) to 2.0 min (bands at 135 k-points) on 16 vCPUs, summing to 6.5 min.", "BoltzTraP2, band interpolation and Boltzmann transport (60 atoms, 5 bands, 284 irreducible k-points): 3 s on 4 vCPUs (AMD EPYC).", "Together these used 1.7 vCPU-hours."]}}